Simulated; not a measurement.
{"formula": "ZnSiAsP", "space_group": "Cc", "property": "point defect", "of": {"defect": "Zn vacancy"}, "method": {"name": "HSE06 supercell at one k-point, with the atoms held where r²SCAN left them after a search in PBEsol, and corrected for its size", "program": "VASP 6.6.1, with our DFT code for the band gap and the permittivities, and pydefect 0.10.1 for the correction"}, "notes": ["Charges from +2 to −2 were calculated, in a supercell of 48 atoms whose images lie 10.2 Å apart. There, at one mean-value k-point, away from Γ, VASP relaxed 30 defect structures with PBEsol, and then, with r²SCAN, the best at each charge that the defect held. A relaxation stops, often at its first step in the second functional, once it is predicted to gain under 4 meV more in the first or 8 meV in the second, and that gain is counted. One that runs out of steps may have up to 50 meV left. The size correction (after Kumagai and Oba) uses a static permittivity of 11.8 to 12.0 by axis.", "The remaining notes are on the crystal's structure and ground state.", "The gap in r²SCAN is typically 20 to 30% too narrow, by our tests."], "caution": "Some of these results are doubtful; see the notes after them.", "structure": {"cell": {"a": 7.771, "b": 7.766, "c": 6.576, "beta": 125.75}, "sites": [["Zn", "4a", 0, 0.1338, 0], ["Si", "4a", 0.0137, 0.3803, 0.4998], ["As", "4a", 0.1403, 0.1307, 0.7499], ["P", "4a", 0.1256, 0.3842, 0.2502]], "relaxed_in": "r²SCAN", "starting_structure": "a calculated one from the Open Quantum Materials Database"}, "values": {"host_band_gap_eV": 1.81, "stable_charges": [2, 0, -1, -2], "further_charges_may_be_stable": true, "transition_levels": [{"charges": "+2/0", "above_valence_band_eV": null, "below_conduction_band_eV": null}, {"charges": "0/-1", "above_valence_band_eV": null, "below_conduction_band_eV": null}, {"charges": "-1/-2", "above_valence_band_eV": 0.66, "below_conduction_band_eV": 1.15}]}, "ground_state": {"method": "r²SCAN", "program": "our DFT code", "energy_above_hull_meV_per_atom": 4, "magnetic_order": "none"}, "notes_on_the_results": {"notes": ["VASP then ran HSE06 on five of the defect's structures and on the perfect cell, with the atoms held. Those are the states that were stable in r²SCAN or might become so, and the hybrid hasn't tested any other charge. The valence-band top is the perfect cell's highest level, moved by r²SCAN's step from its k-point to the true top, and the gap of 1.8 eV is HSE06's by our DFT code.", "A carrier is widely spread in the hybrid. In so small a cell its exchange with itself and the size correction then make its level too deep, so that isn't settled. In our tests such acceptors came out 0.15 to 0.35 eV deeper than measured.", "As the Fermi level rises through the gap, the defect's charge goes from +2 to 0, then −1, then −2. (+2/0) isn't settled, and came out 0.03 eV above the valence-band top and 1.78 eV below the conduction-band bottom. It takes more than one electron at once (negative U), and there the charge +1 lies 0.49 eV higher. (0/−1) isn't settled, and came out 0.19 eV above the valence-band top and 1.61 eV below the conduction-band bottom. (−1/−2) lies 0.66 eV above the valence-band top and 1.15 eV below the conduction-band bottom.", "Counting from the valence-band top, the study from r²SCAN's energies, in the same gap, has (+2/−1) at 0.12 eV; (−1/−2) at 0.46 eV.", "At a charge of −2, its 2 nearest P (at first 2.36 Å away) move about 0.15 Å inwards, and its 2 nearest As (at first 2.45 Å away) move about 0.2 Å inwards. At a charge of −1, with one unpaired electron and 57% of the atoms' spin on two As, its 2 nearest P (at first 2.36 Å away) move about 0.15 Å inwards, and its 2 nearest As (at first 2.45 Å away) move about 0.15 Å inwards. At a charge of 0, its 2 nearest P (at first 2.36 Å away) move about 0.15 Å inwards, and its 2 nearest As (at first 2.45 Å away) move about 0.15 Å inwards. At a charge of +2, one As atom nearby moves 2.3 Å, into the empty site, and then has 2 P at 2.38 to 2.43 Å and 1 As at 2.53 Å.", "At a charge of 0 and −1 a carrier has a wide orbital, which in so small a cell gains up to 0.14 eV too much by exchange with itself, so it may be bound that much less.", "At a charge of 0 or above, the vacancy's holes can bond the anions around it in many ways. So further starting structures brought those anions together, or moved one towards the empty site. The most promising new structures, if any, were also relaxed in r²SCAN, and count where it finds them clearly lower. A still lower one isn't ruled out. That near the valence-band top, and at so high a charge, (+2/0) may not lie in the gap at all, given the error of the correction for the cell's size.", "At a charge of +2 it has in effect become As on Zn's site beside a vacancy of As. No barrier to that change was calculated, so a plain vacancy may persist, with other levels. Only the nearest neighbours are listed, so longer bonds may be left out.", "The study in r²SCAN has these doubts, which the hybrid hasn't tested. With the Fermi level at the valence-band top, Si on Zn's site and a distant vacancy of Si together cost 1.1 eV less, so there this vacancy may turn into such a pair."], "on_the_method": {"known_error": "This sort of defect wasn't checked systematically, but donors' levels deeper than 0.1 eV were 0.3 eV from measured ones on average, and anion vacancies' 0.5 eV."}}, "run_times": {"this_property": ["Our DFT code, r²SCAN single point (8 atoms, 60 k-points): 10 s on 4 vCPUs (AMD EPYC).", "Our DFT code, HSE06 single point with band energies (8 atoms, 100 k-points, bands at 3 k-points): 83 s on 16 vCPUs (AMD EPYC).", "Our DFT code, r²SCAN single point with band energies (8 atoms, 128 k-points, bands at 4 k-points): 17 s on 4 vCPUs (AMD EPYC).", "Our DFT code, r²SCAN DFPT Γ-point phonons, permittivity and Born charges with their ground state (8 atoms, 128 k-points, 432-point k-mesh for the density and further k-points of its own for the field's response): 75 s on 16 vCPUs (AMD EPYC).", "pydefect, finite-size charge corrections, 25 runs: 2 to 3 s each on 4 vCPUs, summing to 53 s.", "Its runs, timed or not, include those on the perfect crystal, and the semilocal search for the defect's structures."]}}